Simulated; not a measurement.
{"defect": "H in place of O", "place": "2.0 Å from the electrode's outer plane at interface 1", "stack": "amorphous SiO₂ between TiN(001) electrodes with 1.7 more O per nm²", "series": ["H in place of O, in a stack of amorphous SiO₂ between TiN(001) electrodes with 1.7 more O per nm², by its depth", "Impurities in place of O at interface 1, in a stack of amorphous SiO₂ between TiN(001) electrodes with 1.7 more O per nm², by the element", "H in place of O at the interface, for amorphous SiO₂ between electrodes, by the electrode"], "model": "The clean cell has 266 atoms and an area of 116 Å², with sides of 10.8 and 10.8 Å. It repeats the electrode and the oxide with no vacuum, so it's a shorted capacitor with two interfaces, whose outer planes of metal are 20.8 Å apart. The electrode is 5 atomic planes of rock-salt TiN(001). It has r²SCAN's lattice. The oxide has 2 O atoms beyond its formula for each interface. The learned potential PET-MAD melted the oxide and cooled it over 19 ps to its bulk's density, with springs that kept the electrode whole, the silica fully bonded and the layers from mixing. r²SCAN took the lowest of 2 such stacks, tried 14 local disturbances on it (none of the last round lowered it by over 0.06 eV), and relaxed its atoms and period. It is one model, and a real interface has many structures. A barrier comes from a straight line through the oxide's inner potentials, extended towards the metal, though in a glass they can bend. ", "method": "Plane-wave PAW DFT, with waves that fade out about a cutoff of 510 eV and end at 561, a shifted 2×2×1 k-mesh and 0.2 eV of Gaussian smearing, extrapolated to none. The meta-GGA r²SCAN relaxed all the atoms. The screened hybrid HSE06, the meta-GGA LAK and the GGA PBEsol are single points on its structures. Each functional's last run had a search for lower electronic states, and a free spin unless a note says otherwise. A hybrid gives the oxide the widest gap of these, and is the least suited to the metal. The learned potential PET-MAD relaxed 28 starts at this site. r²SCAN relaxed 3 of the resulting forms. Before r²SCAN's lowest form was chosen, another learned potential relaxed 64 distortions of the best so far, and r²SCAN relaxed 1 of the new forms that it gave. The lattice is the clean stack's. Every formation energy includes r²SCAN's step to a 4×4×1 mesh, which is −0.01 eV. The oxide's band edges are its bulk's in the same functional, lined up by the potential at its inner atoms. A glass's lie in the tails of its bands. The cell is neutral, so any charge on the defect comes from the electrodes, whose Fermi level sets it. Every value is for this cell's 8.6 × 10¹³ defects per cm², with no correction to a lone defect. Inside the oxide that density favours smaller charges, lowers a positive defect's levels and raises a negative one's. No value has vibrations or temperature.", "known_errors": "Against 10 measured barriers for electrons, in stacks with stoichiometric interfaces, HSE06 was 1.34 eV off on average (42% of their size), mostly too low. That failed our check, as it did no better between like cases than predicting no change. Against 8 measured barriers for electrons, in stacks with oxidised interfaces, HSE06 was 0.80 eV off on average (25% of their size), mostly too low. That failed our check, as it did no better between like cases than predicting no change. A defect's shift of the barrier had the measured sign in 9 of 9 cases in HSE06, as a median over sites, though 7 of those medians were under 0.1 eV. No formation energy or size of a shift was checked. Where this model's barriers differ from a real gate's, a defect inside the oxide can take another charge there, and its energy differs by about its charge times that. In r²SCAN, doubling the cell's area (at one k-point) lowered the formation energies of charged defects inside the oxide by 0.07 to 0.21 eV in HfO₂ (four cases, averaging 3.5% of their mean size) and by 0.4 to 0.5 eV in SiO₂ (three, 23%). It moved two in amorphous Al₂O₃ by −0.1 and +0.7 eV, the second of which had rebuilt the small cell's glass, and two at an interface by up to 0.06 eV. A harder search, from other random starts, agreed within 0.02 eV in 22 of 23 sampled cases, and lowered one O vacancy in a glass by 1.4 eV (23%). Both used only PET-MAD. Further starts from another learned potential lowered 5 of 50 cases by over 0.1 eV, by a median of 0.4 eV (19%) and up to 4.8, and the method says whether this case had those. No search annealed, so a lower form can still be missed, above all in a glass.", "notes": ["The barrier's shift is this form's, and not the defect's in general. In r²SCAN another form, in which no atom has left its site, is 1.08 eV higher, and at this cell's density shifts it by −0.29 eV instead of +0.15."], "conventions": "A formation energy exchanges atoms with H₂ molecules and O₂ molecules. Edges and peaks count from the Fermi level, and the near atoms' places from the defect, with z rising through the oxide from interface 1 to 2. The barrier runs from the Fermi level to the oxide's conduction edge. The bands' shift fades towards a far electrode because the two are shorted. The barrier's shift follows that of the bands back to the nearer interface, and a positive one raises the electrode's effective work function. A peak is one in the density of Kohn–Sham states on the oxide's atoms near the defect, between −5 and +2.8 eV, and isn't a charge transition level. An orbital of both spins that lay wholly on those atoms would count as two states.", "the_site_in_the_clean_stack_in_r²SCAN": [{"atom": "O241", "bonds_angstrom": ["Si 1.64", "Si 1.66", "Ti 2.15"], "bader_charge": -1.68}], "formation_energy_eV": {"HSE06": 5.07, "LAK": 5.06, "r²SCAN": 5.23, "PBEsol": 4.96}, "electron_barrier_of_the_clean_interface_eV": {"HSE06": 2.65, "LAK": 2.2, "r²SCAN": 2.47, "PBEsol": 2.19}, "shift_of_that_barrier_eV": {"HSE06": 0.15, "LAK": 0.15, "r²SCAN": 0.15, "PBEsol": 0.14}, "agreement_of_the_functionals": {"formation_energy": "the same sign in all, with a spread of 0.27 eV, or 5% of its mean size", "shift_of_the_barrier": "the same sign in all, with a spread of 0.01 eV, or 7% of its mean size"}, "relaxed_structure": {"r²SCAN": {"bonds_angstrom": {"H267": {"Si185": 1.5, "Ti116": 2.08}}, "new_bonds_between_host_atoms_angstrom": {"Ti124–Si259": 2.56}, "largest_move_of_a_host_atom_angstrom": {"within 5 Å": 1.11, "beyond": 0.11}, "near_atoms_angstrom": {"H267": [0.0, 0.0, 0.0], "Si185": [1.32, 0.32, 0.66], "Ti116": [-0.08, 0.08, -2.07], "O171": [1.39, 1.98, 0.29], "O142": [-2.04, -0.17, 1.35], "O176": [2.37, -0.75, 0.08], "O249": [1.19, 0.16, 2.29], "N112": [-2.13, -0.36, -1.7], "N111": [0.34, -1.97, -1.97], "O202": [0.09, -2.07, 1.93], "Si259": [-2.72, -0.94, 0.05], "O138": [-0.66, 2.13, 1.84], "N122": [1.96, 0.56, -2.1], "O236": [-1.76, -2.42, 0.1], "N106": [-0.53, 2.14, -2.04], "Si239": [-2.12, 1.45, 1.57], "Si216": [0.26, 3.08, 0.92]}}}, "other_minima_without_the_electronic_search": {"r²SCAN": [{"eV_higher": 0.32, "bonded_to": "one Si"}, {"eV_higher": 1.01, "bonded_to": "one Si and one Ti"}, {"eV_higher": 1.08, "bonded_to": "two Si and one Ti"}]}, "electrons": {"HSE06": {"oxide_edges_nearest_the_defect_in_the_clean_stack_eV": {"valence": -4.82, "conduction": 2.65}, "those_edges_as_the_layer_of_defects_shifts_them_eV": {"valence": -4.71, "conduction": 2.76}, "peaks_that_it_adds_in_that_gap": [{"eV": -2.17, "state": "filled", "states_on_the_near_atoms": 0.9, "mostly_on": ["Si259", "O142"]}], "bader_electrons_gained_by_the_electrode": -0.45, "bader_charges": {"H267": -0.71, "Si185": 3.2, "Ti116": 1.91}, "their_changes_from_the_clean_stack": {"Si185": -0.11, "Ti116": -0.01}, "spin_on_the_near_atoms_muB": 0.0, "shift_of_the_oxide's_bands_eV_by_distance_from_that_interface": {"5 Å": 0.11, "9 Å": 0.09, "12 Å": 0.07, "14 Å": 0.05, "17 Å": 0.02}}, "LAK": {"oxide_edges_nearest_the_defect_in_the_clean_stack_eV": {"valence": -4.02, "conduction": 2.2}, "those_edges_as_the_layer_of_defects_shifts_them_eV": {"valence": -3.91, "conduction": 2.31}, "peaks_that_it_adds_in_that_gap": [{"eV": -1.77, "state": "filled", "states_on_the_near_atoms": 0.9, "mostly_on": ["Si259", "O142"]}], "bader_electrons_gained_by_the_electrode": -0.48, "bader_charges": {"H267": -0.75, "Si185": 3.26, "Ti116": 1.93}, "their_changes_from_the_clean_stack": {"Si185": -0.1, "Ti116": -0.01}, "spin_on_the_near_atoms_muB": 0.0, "shift_of_the_oxide's_bands_eV_by_distance_from_that_interface": {"5 Å": 0.11, "9 Å": 0.09, "12 Å": 0.07, "14 Å": 0.05, "17 Å": 0.02}}, "r²SCAN": {"oxide_edges_nearest_the_defect_in_the_clean_stack_eV": {"valence": -3.89, "conduction": 2.47}, "those_edges_as_the_layer_of_defects_shifts_them_eV": {"valence": -3.78, "conduction": 2.58}, "peaks_that_it_adds_in_that_gap": [{"eV": -1.65, "state": "filled", "states_on_the_near_atoms": 0.9, "mostly_on": ["Si259", "O142"]}], "bader_electrons_gained_by_the_electrode": -0.45, "bader_charges": {"H267": -0.73, "Si185": 3.22, "Ti116": 1.86}, "their_changes_from_the_clean_stack": {"Si185": -0.11, "Ti116": -0.01}, "spin_on_the_near_atoms_muB": 0.0, "shift_of_the_oxide's_bands_eV_by_distance_from_that_interface": {"5 Å": 0.11, "9 Å": 0.09, "12 Å": 0.07, "14 Å": 0.05, "17 Å": 0.02}}, "PBEsol": {"oxide_edges_nearest_the_defect_in_the_clean_stack_eV": {"valence": -3.44, "conduction": 2.19}, "those_edges_as_the_layer_of_defects_shifts_them_eV": {"valence": -3.35, "conduction": 2.28}, "peaks_that_it_adds_in_that_gap": [{"eV": -1.39, "state": "filled", "states_on_the_near_atoms": 0.8, "mostly_on": ["Si259", "O142"]}], "bader_electrons_gained_by_the_electrode": -0.4, "bader_charges": {"H267": -0.68, "Si185": 3.1, "Ti116": 1.76}, "their_changes_from_the_clean_stack": {"Si185": -0.13, "Ti116": -0.02}, "spin_on_the_near_atoms_muB": 0.0, "shift_of_the_oxide's_bands_eV_by_distance_from_that_interface": {"5 Å": 0.1, "9 Å": 0.08, "12 Å": 0.06, "14 Å": 0.04, "17 Å": 0.02}}}, "run_times": ["search of the defect's forms with the learned potential PET-MAD (266 atoms): 284 s on 16 vCPUs (Intel Xeon).", "relaxation with r²SCAN, 5 runs (266 atoms): 79 to 633 s each on 16 vCPUs (AMD EPYC, Intel Xeon).", "single point with r²SCAN, 4 runs (266 atoms): 369 to 1,933 s each on 16 vCPUs (AMD EPYC, Intel Xeon).", "relaxations with a learned potential, and not DFT (266 atoms): 8 s on one shared H100.", "single point with HSE06 (266 atoms): 231 s on one H200.", "single point with HSE06 (266 atoms): 203 s on one H100.", "single point with LAK, 2 runs (266 atoms): 733 to 1,216 s each on 16 vCPUs (AMD EPYC).", "single point with PBEsol, 2 runs (266 atoms): 420 to 1,110 s each on 16 vCPUs (AMD EPYC)."]}